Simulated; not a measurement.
{"formula": "Na3TiV2Te6", "space_group": "C2/m", "property": "band gap", "method": {"name": "HSE06, without phonons or spin–orbit coupling", "program": "dft", "known_error": "In our tests on 44 magnetic insulators of 3d metals, HSE06 missed the measured gap, mostly an edge of absorption, by 0.7 eV on average, and was usually too wide."}, "notes": ["The least direct gap is taken within one spin.", "Spin–orbit coupling, which is left out, may narrow or close this gap.", "In our tests on 257 tellurides, it took 0.2 eV off the gap in the median, and up to 0.6.", "HSE06's band edges were sought on its k-mesh, at points where the ground state's bands lie at or near their edges, and where its own levels pointed to a narrower gap. So a place that symmetry doesn't fix is usually taken from those bands, and is only rough.", "HSE06 can open a false gap in a magnetic chalcogenide, pnictide or intermetallic compound of V, Cr, Fe, Co or Ni that is really a metal, or make a real gap far too wide: in one of our tests three times the measured one.", "HSE06 with spin–orbit coupling isn't set up here for magnets.", "Coordinates of k are in the reciprocal axes of the conventional cell.", "The remaining notes are on the crystal's structure and ground state.", "r²SCAN+rVV10 can give a metal moments that are too large, or that the real one lacks, and can choose the wrong order."], "caution": "The crystal's structure or ground state is in some doubt; see the notes after the results.", "values": {"band_gap_eV": 0.3, "gap_type": "between opposite spins", "valence_top_at": "Γ", "conduction_bottom_at": "near k = (0, 0.65, 0)", "least_direct_gap_eV": 0.61, "least_direct_gap_at": "near k = (0, 0.27, 0)", "band_gap_with_spin_orbit_eV": null}, "structure": {"cell": {"a": 7.089, "b": 11.919, "c": 7.774, "beta": 107.02}, "sites": [["Na", "2a", 0, 0, 0], ["Na", "4g", 0, 0.3276, 0], ["Ti", "2d", 0, 0.5, 0.5], ["V", "4h", 0, 0.1548, 0.5], ["Te", "4i", 0.2465, 0, 0.7205], ["Te", "8j", 0.2317, 0.3323, 0.7072]], "relaxed_in": "r²SCAN+rVV10", "starting_structure": "a calculated one from the Alexandria database"}, "ground_state": {"method": "r²SCAN+rVV10", "program": "dft", "energy_above_hull_meV_per_atom": 0, "band_gap_eV": 0.0, "band_gap_with_spin_orbit_eV": 0.0, "magnetic_order": "ferromagnetic", "kind_of_order_is_decided_in_this_method": false}, "notes_on_the_results": {"notes": ["The valence top is in the minority spin, and the conduction bottom in the other.", "The remaining notes are on the crystal's structure and ground state.", "The magnetic order is undecided, since the lowest states are too close to rank with confidence.", "The ground state's bands, in r²SCAN+rVV10, touch or overlap only slightly, and that functional can close a real gap.", "Spin–orbit coupling takes the ground state's density of states at the Fermi level from 0.18 to 0.25 per eV per atom."]}, "run_times": {"this_property": ["HSE06 single point with band energies, 3 runs (12 atoms, 48 k-points, spin-polarised): from 1.7 min (bands at 8 k-points) to 1.9 min (bands at 10 k-points) on 16 vCPUs (Intel Xeon), summing to 5.4 min.", "HSE06 single point with band energies (12 atoms, 48 k-points, bands at 8 k-points, spin-polarised): 1.9 min on 32 vCPUs (Intel Xeon).", "PBEsol+U single point, 6 runs (12 atoms, 8 k-points, spin-polarised): 8 to 22 s each on 4 vCPUs (Intel Xeon), summing to 81 s.", "PBEsol+U search for the lowest filling of the orbitals (12 atoms, 8 k-points, spin-polarised, light settings): 43 s on 4 vCPUs (Intel Xeon).", "Together these used 2.6 vCPU-hours."]}}